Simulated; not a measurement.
{"formula": "Sc4CSe2", "space_group": "Cmmm", "property": "optical response and colour of a metal", "method": {"name": "r²SCAN", "program": "dft", "known_error": "In our tests on 21 metals, its reflectance near 633 nm missed the measured one by 4 percentage points in the median, but by 19 to 28 in copper, TiN and AuAl₂, and in an earlier test by 38 in VN."}, "notes": ["The spectrum is that of independent particles, without local fields or spin–orbit coupling. The free electrons' damping isn't calculated, but taken as 0.1 eV. The transitions between bands are smeared by 0.1 eV, and their lifetimes, which would smooth peaks and dips, are left out.", "A reflectance is a flat surface's at normal incidence, and the colour is that of its mirror reflection in daylight. They and ε are means over polarisations. The film is free-standing and has that mean ε, and the sunlight is AM1.5G. The sphere is far smaller than the wavelength, and a value for a range is a mean over photon energy. The dip is the lowest clear local minimum from 390 to 750 nm, and its place is only rough.", "The lowest plasmon is taken as the first energy at which ε₁ rises through zero with an ε₂ under 2, or under 5 if that zero is sharp. The strongest peak of energy loss can lie far higher. Over 8 eV ε₁ often grazes zero, so the plasmon can be many eV wide, and another zero could have counted. Its energy hasn't been tested against measurement."], "values": {"unscreened_plasma_energy_of_free_electrons_eV": 2.99, "least_unscreened_plasma_energy_over_polarisations_eV": 2.14, "polarisation_of_plasmon_and_onset": "along c", "lowest_plasmon_eV": 17.07, "interband_onset_eV": null, "reflectance_percent": {"450 nm": 28, "550 nm": 29, "633 nm": 33, "650 nm": 35}, "permittivity_at_633_nm": {"ε1": 1.7, "ε2": 7.5}, "dip_in_reflectance": {"wavelength_nm": 500, "reflectance_percent": 26}, "interband_ε2": {"0.5 eV": 26, "0.75 eV": 20, "1 eV": 16, "1.25 eV": 12, "1.5 eV": 9.0, "2 eV": 7.1, "3 eV": 7.4, "5 eV": 6.3}, "colour_CIELAB": {"L*": 61, "a*": 5, "b*": 1, "C*": 5}, "sunlight_absorbed_by_an_opaque_piece_percent": 59, "daylight_through_a_10_nm_film_percent": 54, "width_of_hyperbolic_range_eV": 0.0, "absorption_of_a_small_sphere_in_water_um2_per_um3": {"400 to 700 nm": 18, "700 to 1350 nm": 12}, "mean_interband_ε2_from_800_to_2500_nm": 16}, "structure": {"cell": {"a": 7.6, "b": 10.52, "c": 3.625}, "sites": [["Sc", "4g", 0.2995, 0, 0], ["Sc", "4j", 0, 0.286, 0.5], ["C", "2c", 0.5, 0, 0.5], ["Se", "4e", 0.25, 0.25, 0]], "relaxed_in": "r²SCAN", "starting_structure": "a calculated one from the Alexandria database"}, "ground_state": {"method": "r²SCAN", "program": "dft", "energy_above_hull_meV_per_atom": 87, "magnetic_order": "none"}, "notes_on_the_results": {"notes": ["The free electrons' plasma energy is 2.99 eV (2.1 along a, 2.5 along b and 4.0 along c). The plasmon is given for light polarised along c, where the crystal conducts best. That polarisation's ε₁ first rises through zero at 1.75 eV, but with an ε₂ of 6.4 that is too damped to count as a plasmon. The lowest zero that is sharp, or has little loss, is the plasmon at 17.07 eV.", "Up to 8 eV, the mean ε₂ of the transitions between bands has a local peak of 7.9 at 3.2 eV. For light polarised along c, the ε₂ of the transitions between bands is already over 1 at 0.3 eV, the lowest energy that is looked at, so no onset is given. A clear window, in which it stays under 1 just above the plasmon, is looked for only where the plasmon lies under 5 eV.", "At 633 nm, depending on the polarisation, it reflects 36% along a, 35% along b and 29% along c, a contrast of 7 points.", "Between 0.5 and 5 eV, a small sphere of it in water absorbs with its most prominent peak at 4.44 eV, where its cross-section for each volume is 51 μm² per μm³ and ε is −0.24 + 4.6i for the polarisation that absorbs most. The sphere's plasmon needs ε₁ near −3.5 and a small ε₂.", "From 6.44 eV to 7.60 eV, ε₁ is negative for one polarisation and positive for another, and that is the widest of several such stretches. But to count as hyperbolic it has to be larger in size than ε₂ in both, and no such range is 0.05 eV wide. Within that stretch it comes nearest at 6.92 eV, where ε is 0.52 + 4.7i along a, −1.2 + 5.1i along b and 0.20 + 4.1i along c."]}, "run_times": {"this_property": ["r²SCAN single point with independent-particle optics (7 atoms, 384 k-points, 192-point k-mesh for the optics, 103 bands, k·p interpolation between the k-points): 50 s on 4 vCPUs (AMD EPYC)."]}}